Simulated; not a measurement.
{"formula": "ThC", "space_group": "Fm-3m", "property": "relaxed structure and ground state", "method": {"name": "LAK", "program": "VASP 6.6.1", "in_general": "The crystal is relaxed with density functional theory in VASP, a plane-wave PAW code, using LAK, a meta-GGA functional, with spin. DFT starts from a learned potential's guess (PET-MAD or PET-OMat) where that lies near the starting structure, and from the starting structure too where the guess goes far. A few collinear magnetic orders are tried wherever a moment survives, and the relaxation keeps the starting symmetry unless such an order lowers it. All this is at 0 K, for perfectly ordered crystals, without zero-point energy, spin–orbit coupling, a Hubbard U or long-range dispersion forces. VASP gives the energies, forces and stresses, and our own optimiser moves the atoms and the cell, with the stress corrected for the finite cutoff."}, "notes": ["Thorium has no stable isotope, so this crystal is radioactive."], "values": {"volume_Å3_per_atom": 19.83, "density_g_per_cm3": 10.22, "formation_energy_eV_per_atom": -0.374, "band_gap_eV": 0.0, "magnetic_order": "none"}, "structure": {"cell": {"a": 5.413}, "sites": [["Th", "4a", 0, 0, 0], ["C", "4b", 0.5, 0.5, 0.5]], "relaxed_in": "LAK", "starting_structure": "a calculated one from the Materials Project", "before_relaxation": {"space_group": "Fm-3m", "cell": {"a": 5.363}, "sites": [["Th", "4a", 0, 0, 0], ["C", "4b", 0.5, 0.5, 0.5]]}}, "notes_on_the_results": {"notes": ["Relaxed ThC: space group Fm-3m, 2 atoms in the primitive cell, 19.83 Å³ per atom, 10.22 g/cm³", "Neighbours: Th has 6 C at 2.71 Å and 12 Th at 3.83 Å [ThC₆ octahedron]. C has 6 Th at 2.71 Å.", "Formation energy: −0.374 eV per atom, from fcc Th (space group Fm-3m) and graphite (space group P6_3/mmc).", "Magnetism: no moments. No lower state came from starting with parallel spins.", "Band gap (LAK): none, so it is a metal. The density of states at the Fermi level, averaged over about 0.1 eV, is 0.30 per eV per atom."]}, "run_times": {"this_calculation": ["VASP, LAK single point, 3 runs (2 atoms, light settings): from 21 s (5×5×5 k-mesh, spin-polarised) to 44 s (1,024 k-points, spin-polarised) on 4 vCPUs (AMD EPYC), summing to 89 s.", "The learned potential PET-OMat, finite-difference Hessian to precondition DFT's relaxation, 2 runs (2 atoms): 9 to 11 s each on 4 vCPUs (AMD EPYC).", "VASP, LAK relaxation, 2 runs (2 atoms): 88 s (11×11×11 k-mesh, 4 steps) and 1.9 min (14×14×14 k-mesh, 3 steps) on 4 vCPUs (AMD EPYC).", "VASP, LAK single point with band energies (2 atoms, 10×10×10 k-mesh, bands at 108 k-points): 62 s on 4 vCPUs (AMD EPYC).", "Together these used 25 vCPU-minutes."]}}